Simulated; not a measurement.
{"formula": "Ge2SiSe4", "space_group": "P2_1/c", "property": "large polarons", "method": {"name": "r²SCAN+rVV10, by Fröhlich's model and Feynman's solution of it, from the band masses, the Born charges and the vibrations at Γ, with the response to a field in r²SCAN", "program": "dft", "known_error": "In our tests on six simple semiconductors and halides, the electrons' coupling lay within 20% of the value that follows from measurements in five (listed by Devreese, arXiv:cond-mat/0004497) and was half of it in CuCl (whose measured phonon we took from memory), and holes, edges of d or f bands and compounds of Pb, Bi or Po weren't tested."}, "notes": ["Spin–orbit coupling is left out. Where an edge is made of the levels of Se, other than s levels, it can change that carrier's mass severalfold, and the other values change with the mass.", "Masses are in electron masses, at the polar phonons' energy from each band edge, and α is the Fröhlich coupling. The model leaves out short-range forces, which can trap a carrier whatever its α.", "Here k is in the reciprocal vectors of the cell that is given.", "The remaining notes are on the crystal's structure and ground state.", "The gap in r²SCAN+rVV10 is typically 20 to 30% too narrow, by our tests."], "values": {"electron_frohlich_coupling": 1.88, "electron_polaron_binding_meV": 37, "electron_polaron_mass_m_e": 0.94, "hole_frohlich_coupling": 1.67, "hole_polaron_binding_meV": 33, "hole_polaron_mass_m_e": 0.97, "mean_longitudinal_polar_phonon_meV": 19}, "structure": {"cell": {"a": 7.988, "b": 7.311, "c": 12.986, "beta": 107.87}, "sites": [["Ge", "4e", 0.0508, 0.093, 0.352], ["Ge", "4e", 0.4347, 0.6051, 0.1228], ["Si", "4e", 0.3034, 0.7507, 0.8537], ["Se", "4e", 0.1194, 0.7099, 0.9573], ["Se", "4e", 0.237, 0.5181, 0.7322], ["Se", "4e", 0.2553, 0.4756, 0.2669], ["Se", "4e", 0.4093, 0.2198, 0.5456]], "relaxed_in": "r²SCAN+rVV10", "starting_structure": "a guess, made by putting other elements into another crystal's structure, and relaxing or resizing it with learned potentials"}, "ground_state": {"method": "r²SCAN+rVV10", "program": "dft", "energy_above_hull_meV_per_atom": 36, "magnetic_order": "none"}, "notes_on_the_results": {"notes": ["ε∞ is 8.06 and ε₀ is 21.4, and 1/ε∞ − 1/ε₀, as a mean over directions, is 0.0732. The longitudinal polar modes that screen most lie between 12 and 51 meV. One mean stands for them only roughly.", "Electrons, at Γ: the conductivity mass is 0.53, and α uses ⟨√m⟩² = 0.84. Summed over the polar modes, α is 1.88, and with a mean phonon of 19 meV the length √(ħ/2mω) is 15.5 Å. The polaron is bound by 36.7 meV, and its mass is 0.94. With the band's anisotropy, the coupling adds to the polaron's mass, to first order, as α = 2.83 would in a round band. By direction and band, the masses run from about 0.24 to 11 or more, so one mass stands for them only roughly.", "Holes, at Γ: the conductivity mass is 0.70, and α uses ⟨√m⟩² = 0.71. Summed over the polar modes, α is 1.67, and with a mean phonon of 19 meV the length √(ħ/2mω) is 16.7 Å. The polaron is bound by 33.0 meV, and its mass is 0.97. Another valley at a point near k = (0.45, 0.25, −0.24), 0.12 eV further from the gap, is left out.", "Each band within 0.12 eV of an edge is calculated out to 0.4 Å⁻¹ from it, and interpolated smoothly between the calculated directions. The conductivity mass is from the carriers' mean squared speed in those bands, by Boltzmann's weights. Their kT is set to two fifths of the phonons' energy, so that a parabolic band's current would be carried at that energy.", "For the coupling and the range of masses, a band is taken as a parabola in each direction, which understates α and the polaron's mass where it flattens further out. Where it doesn't reach the phonons' energy, the parabola is fitted where it comes nearest to that, and is rough. In the coupling, a split-off band counts by its Boltzmann factor at 300 K, or is left out if it's over 0.04 eV away and flat in some direction. A polaron's mass is the conductivity mass times the factor that Feynman's whole solution gives for the ellipsoid that best fits its band."]}, "run_times": {"this_property": ["r²SCAN+rVV10 finite-difference Γ-point phonons with their ground state (28 atoms, 24 k-points): 11 min on 16 vCPUs (AMD EPYC).", "r²SCAN DFPT permittivity and Born charges with their ground state (28 atoms, 24 k-points, further k-points of its own for the field's response): 2.0 min on 16 vCPUs (AMD EPYC).", "r²SCAN+rVV10 single point with band energies, 7 runs (28 atoms, 12 k-points): from 15 s (bands at 15 k-points) to 71 s (bands at 105 k-points) on 16 vCPUs (AMD EPYC), summing to 2.9 min.", "r²SCAN+rVV10 single point with band energies (28 atoms, 12 k-points, bands at 169 k-points): 2.2 min on 16 vCPUs (Intel Xeon).", "Together these used 4.9 vCPU-hours."]}}